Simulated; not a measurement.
{"conductor": "TiC (rock salt)", "boundary": "Σ3 (55-1)/(117)[1-10] asymmetric tilt boundary", "disorientation_deg": 60.0, "series": ["The resistance of grain boundaries in TiC (rock salt): the misorientation of the (111) twin, on other planes through [1-10]", "The resistance of the Σ3 (55-1)/(117)[1-10] asymmetric tilt boundary in cubic conductors"], "method": "Landauer transmission at zero bias between two semi-infinite perfect crystals, from plane-wave PAW DFT in our DFT code, in r²SCAN, PBEsol and LAK (the meta-GGA of Lebeda, Aschebrock and Kümmel), all on one structure. The junction's potential comes from a slab of 230 atoms, with about 25 Å or more of each crystal, k-points that span 57 Å or more, Fermi–Dirac occupations at 300 K and no search for lower electronic states. Each crystal's potential comes from a bulk run of its own. The plane waves fade out smoothly around 390 eV in r²SCAN, 390 eV in PBEsol and 570 eV in LAK. The conductance per area, G, is averaged over the electrons' energies at 300 K, with the atoms at rest, and is summed over 1,271 inequivalent k-points in r²SCAN, which the program refined. With G₁ and G₂ the perfect crystals' ballistic conductances, the specific resistance is 1/G − (1/G₁ + 1/G₂)/2, a formula that takes the arriving electrons' directions to be randomised. 1 fΩ m² is 10⁻¹⁵ Ω m². In r²SCAN, PBEsol and LAK we left out the program's second self-consistent run, at 300 K and on refined k-points.", "structure_found_by": "The clean boundary is flat, ordered and at 0 K. 1,187 trials on interatomic potentials, ranked by the learned potential PET-MAD, proposed its forms, at the crystal's own composition. r²SCAN relaxed the best in a periodic bicrystal, whose boundaries are about 13 Å apart, and this is the lowest that ended soundly, or the simplest that ties with it. It was then set between two perfect crystals at r²SCAN's lattice, which were held at the offset of that bicrystal's grains, and r²SCAN relaxed the 20 Å between them again, in a slab with about 7 Å or more of each.", "tests": "On 15 ordered grain boundaries in 11 conductors, 25 Å of each crystal in the slab changed the resistance by at most 0.5%. Relaxing a region about 10 Å thicker around each of those boundaries changed its resistance by at most 2%. As a second code, SIESTA with TBtrans repeated 200 of our smaller ordered boundaries in PBEsol, on the same structures and by the same formula. Of those, 95 had a guest, and 183 were drawn at random. It gave no result on 2 more. Our DFT code's whole resistance differed from SIESTA's by a median 1.3%, and by at most 20%.", "lab_check": "We found no usable measurement of the resistance of a boundary or fault in such a compound. On elemental metals' clean boundaries this method missed its lab check, as in earlier studies, since real polycrystals resisted up to several times as much.", "results": {"r²SCAN": {"specific_resistance_fOhm_m2": 19.8, "conductance_per_fOhm_m2": 0.04358, "perfect_crystal's_ballistic_conductance_per_fOhm_m2": {"lower grain": 0.323, "upper grain": 0.308}, "percent_of_channels_reflected": {"lower grain": 86.5, "upper grain": 85.9}, "percent_that_must_reflect_for_want_of_a_channel_at_the_same_wavevector_of_this_cell": {"lower grain": 29.0, "upper grain": 26.0}, "program's_estimate_of_the_k_sum's_error_in_the_conductance_percent": 0.9}, "PBEsol": {"specific_resistance_fOhm_m2": 19.0, "conductance_per_fOhm_m2": 0.04507, "perfect_crystal's_ballistic_conductance_per_fOhm_m2": {"lower grain": 0.321, "upper grain": 0.309}, "percent_of_channels_reflected": {"lower grain": 85.9, "upper grain": 85.4}, "percent_that_must_reflect_for_want_of_a_channel_at_the_same_wavevector_of_this_cell": {"lower grain": 28.0, "upper grain": 25.0}, "program's_estimate_of_the_k_sum's_error_in_the_conductance_percent": 0.9}, "LAK": {"specific_resistance_fOhm_m2": 19.4, "conductance_per_fOhm_m2": 0.04444, "perfect_crystal's_ballistic_conductance_per_fOhm_m2": {"lower grain": 0.328, "upper grain": 0.313}, "percent_of_channels_reflected": {"lower grain": 86.4, "upper grain": 85.8}, "percent_that_must_reflect_for_want_of_a_channel_at_the_same_wavevector_of_this_cell": {"lower grain": 29.0, "upper grain": 25.0}, "program's_estimate_of_the_k_sum's_error_in_the_conductance_percent": 0.9}}, "range_across_methods_as_percent_of_their_mean": 4.0, "resistivity_that_one_such_boundary_across_a_line_every_10_nm_would_add_uOhm_cm": {"r²SCAN": 198, "PBEsol": 190, "LAK": 194}, "copper_calculated_likewise": {"boundary": "Σ5 (210)[001] symmetric tilt boundary", "specific_resistance_fOhm_m2": {"r²SCAN": 0.142, "PBEsol": 0.14, "LAK": 0.146}, "this_boundary's_over_that": {"r²SCAN": 140, "PBEsol": 140, "LAK": 130}}, "the_boundary": {"about": "In r²SCAN, for the clean boundary in the periodic bicrystal. A bond joins unlike atoms within 2.7 Å. An atom is disturbed if its neighbours lie, as a root mean square, over a tenth of the shortest bond from their places in either grain.", "lattice_constants_A": [4.328, 4.328, 4.328], "energy_J_m2": 2.083, "excess_volume_A3_per_A2": 0.25, "repeat's_area_A2": 33.4, "the_boundary's_plane_is": "no mirror or glide plane", "disturbed_atoms_per_nm2": 53.8, "net_bonds_missing_per_nm2": 15.0, "shortest_distances_A": {"bicrystal": {"C–C": 1.39, "C–Ti": 2.01, "Ti–Ti": 2.85}, "bulk": {"C–C": 3.06, "C–Ti": 2.16, "Ti–Ti": 3.06}}}, "its_electrons": {"method": "r²SCAN", "percent_reflected_at_0.15_eV_below_the_Fermi_level_at_it_and_0.15_eV_above": [92, 86, 86], "least_and_most_Bader_charge_e": {"between_the_crystals": {"Ti": [1.55, 1.8], "C": [-1.95, -0.71]}, "in_the_lower_crystal": {"C": -1.79, "Ti": 1.79}}}, "structure": {"repeat_in_the_plane_A": [[3.0601, 0.0, 0.0], [1.53, 10.9266, 0.0]], "lower_crystal": {"fills_the_heights_below_A": 4.009, "vectors_A": [[-3.0601, 0.0, 0.0], [-1.53, -10.9266, 0.0], [0.0, 4.2849, 0.606]], "atoms_A": [["Ti", 1.53, 10.927, 7.19], ["C", 1.53, 8.356, 9.917]]}, "atoms_between_A": [["Ti", 3.06, 0.426, 4.156], ["C", 3.06, 2.573, 4.454], ["Ti", 3.06, 4.716, 4.767], ["C", 3.06, 6.855, 5.067], ["Ti", 3.06, 8.995, 5.358], ["C", 1.53, 0.21, 5.669], ["Ti", 1.53, 2.361, 5.96], ["C", 1.53, 4.503, 6.276], ["Ti", 1.53, 6.637, 6.574], ["C", 1.53, 8.779, 6.888], ["Ti", 0.0, -0.003, 7.158], ["C", 3.06, 2.143, 7.476], ["Ti", 3.06, 4.289, 7.787], ["C", 3.06, 6.427, 8.118], ["Ti", 3.06, 8.562, 8.351], ["C", 3.06, 10.694, 8.711], ["Ti", 1.53, 1.934, 8.934], ["C", 1.53, 4.083, 9.311], ["Ti", 1.53, 6.199, 9.591], ["C", 1.53, 8.356, 9.955], ["Ti", 1.53, 10.479, 10.151], ["C", 3.06, 1.688, 10.484], ["Ti", 3.06, 3.854, 10.793], ["C", 3.06, 6.02, 11.248], ["Ti", 3.06, 8.135, 11.311], ["Ti", 1.53, 1.513, 11.816], ["C", 3.06, 10.261, 11.873], ["C", 1.53, 3.696, 12.346], ["Ti", 1.53, 5.706, 12.625], ["C", 3.06, 9.431, 12.999], ["Ti", 3.06, 3.006, 13.693], ["C", 1.53, 1.525, 13.933], ["Ti", 3.06, 0.103, 14.167], ["C", 3.06, 9.455, 14.391], ["C", 3.06, 6.323, 14.589], ["Ti", 1.53, 7.88, 14.677], ["Ti", 1.53, 4.957, 15.47], ["C", 3.06, 3.489, 15.672], ["Ti", 1.53, 1.943, 16.01], ["C", 3.06, 0.431, 16.228], ["Ti", 3.06, 9.848, 16.507], ["C", 1.53, 8.318, 16.736], ["Ti", 3.06, 6.886, 17.214], ["C", 1.53, 5.382, 17.428], ["Ti", 3.06, 3.855, 17.819], ["C", 1.53, 2.37, 18.081], ["Ti", 3.06, 0.85, 18.358], ["C", 3.06, 10.276, 18.635], ["Ti", 1.53, 8.809, 18.97], ["C", 3.06, 7.294, 19.234], ["Ti", 1.53, 5.796, 19.607], ["C", 3.06, 4.3, 19.88], ["Ti", 1.53, 2.785, 20.195], ["C", 3.06, 1.288, 20.478], ["Ti", 3.06, 10.722, 20.775], ["C", 1.53, 9.217, 21.066], ["Ti", 3.06, 7.727, 21.394], ["C", 1.53, 6.226, 21.684], ["Ti", 3.06, 4.722, 22.004], ["C", 1.53, 3.224, 22.301], ["Ti", 3.06, 1.719, 22.594], ["C", 1.53, 0.222, 22.899], ["Ti", 1.53, 9.651, 23.197], ["C", 3.06, 8.154, 23.504]], "upper_crystal": {"fills_the_heights_above_A": 23.655, "vectors_A": [[3.0601, 0.0, 0.0], [-1.53, 10.9266, 0.0], [0.0, -2.9995, 0.606]], "atoms_A": [["Ti", 1.53, 14.795, 17.746], ["C", 1.53, 12.224, 20.473]]}}, "run_times": ["r²SCAN relaxation between two leads, in our DFT code (110 atoms): 128 s on 32 vCPUs (AMD EPYC 9755).", "r²SCAN transmission in our DFT code (230 atoms): 4,750 s on 32 vCPUs (Intel Xeon).", "PBEsol transmission in our DFT code (230 atoms): 3,325 s on 32 vCPUs (AMD EPYC 9755).", "LAK transmission in our DFT code, in which at least one calculation stopped for want of memory (230 atoms): 2,005 s on 32 vCPUs (Intel Xeon).", "LAK transmission in our DFT code (230 atoms): 268 s on one H100."]}